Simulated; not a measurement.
{"formula": "CaPbLa2O6", "space_group": "R3", "property": "relaxed structure and formation energy", "method": {"name": "r²SCAN", "program": "dft", "known_error": "On oxides and halides in our tests, it missed measured formation enthalpies by 0.07 eV per atom and volumes by 1% on average. Its competing phases and elements may have used any of our builds. Put on one zero, their energies agreed within 0.13 meV per atom in nine of ten, but about one magnetic run in fifty ended in another state."}, "notes": ["A learned potential took the relaxation's first steps, and DFT finished it. No distortion of lower symmetry was looked for, except any that an order of spins or orbitals brings, so the crystal may be unstable against one.", "The values with spin–orbit coupling rest on a further run, with no atom moved. All the others leave it out. In our tests on four compounds of Pb, formation energies lay 0.12 eV per atom below measured enthalpies on average without the coupling, and 0.03 below with it.", "The hull is built from a list of measured and predicted phases of these elements, in the same method. Most of those were relaxed by a learned potential and then loosely by DFT, which in a few left the potential's cell as it was.", "Without spin–orbit coupling, which lowers free atoms of Tl, Pb, Bi and Po, the cohesive energy is too high.", "A label such as La1 counts that element's sites, in the structure's order.", "Our list of phases has no other structure of this formula, so none was compared.", "The gap in r²SCAN is typically 20 to 30% too narrow, by our tests."], "values": {"formation_energy_eV_per_atom": -2.808, "energy_above_hull_meV_per_atom": 41, "cohesive_energy_eV_per_atom": 5.79, "band_gap_eV": 2.84, "gap_is_direct": false, "least_direct_gap_eV": 3.21, "density_g_per_cm3": 6.65, "volume_Å3_per_atom": 15.51, "magnetic_order": "none", "formation_energy_with_spin_orbit_eV_per_atom": -2.784, "band_gap_with_spin_orbit_eV": 2.85, "least_direct_gap_with_spin_orbit_eV": 3.21, "dimensions_of_bonding": 3, "is_polar": true, "nearest_neighbours_Å": {"Pb–O": 2.16, "Ca–O": 2.28, "La–O": 2.36}, "neighbours": {"Ca": "6 O (3 at 2.28 and 3 at 2.37 Å) [CaO₆ octahedron, angles 82 to 102°]", "Pb": "6 O (3 at 2.16 and 3 at 2.22 Å) [PbO₆ octahedron, angles 82 to 100°]", "La1": "6 O (3 at 2.40 and 3 at 2.55 Å)", "La2": "6 O (3 at 2.36 and 3 at 2.62 Å)", "O1": "1 Pb at 2.16 Å, 1 Ca at 2.37 Å and 2 La at 2.40 and 2.62 Å", "O2": "1 Pb at 2.22 Å, 1 Ca at 2.28 Å and 2 La at 2.36 and 2.55 Å"}, "shortest_distances_of_other_pairs_Å": {"Pb–La": 3.35, "Ca–La": 3.44}, "lowest_mixture_of_other_formulas": [{"formula": "La2O3", "space_group": "P-3m1", "share_of_atoms": 0.375, "formation_energy_eV_per_atom": -3.683, "structure_is_from": "the Materials Project"}, {"formula": "Ca2PbO4", "space_group": "Pbam", "share_of_atoms": 0.35, "formation_energy_eV_per_atom": -2.364, "structure_is_from": "the Materials Project"}, {"formula": "Pb2La2O7", "space_group": "Fd-3m", "share_of_atoms": 0.275, "formation_energy_eV_per_atom": -2.327, "structure_is_by_analogy": true}], "energy_above_that_mixture_meV_per_atom": 41}, "structure": {"cell": {"a": 5.99, "c": 14.969}, "sites": [["Ca", "3a", 0, 0, 0], ["Pb", "3a", 0, 0, 0.4961], ["La", "3a", 0, 0, 0.2722], ["La", "3a", 0, 0, 0.7702], ["O", "9b", 0.0598, 0.3449, 0.5638], ["O", "9b", 0.0675, 0.6957, 0.0663]], "relaxed_in": "r²SCAN", "before_relaxation": {"source": "a calculated one from the Alexandria database", "space_group": "R3", "cell": {"a": 6.023, "c": 15.32}, "sites": [["Ca", "3a", 0, 0, 0], ["Pb", "3a", 0, 0, 0.4952], ["La", "3a", 0, 0, 0.2753], ["La", "3a", 0, 0, 0.7737], ["O", "9b", 0.0558, 0.348, 0.5616], ["O", "9b", 0.0626, 0.6889, 0.0641]]}}, "notes_on_the_results": {"notes": ["Through its 6 O, Ca shares a face with 1 La, edges with 3 La, and corners with 6 Pb and 3 La. Through its 6 O, Pb shares a face with 1 La, edges with 3 La, and corners with 6 Ca and 3 La. Through its 6 O, La1 shares a face with 1 Pb, edges with 3 Ca, and corners with 3 Pb and 6 La (La–O–La 117 to 120°). Through its 6 O, La2 shares a face with 1 Ca, edges with 3 Pb, and corners with 3 Ca and 6 La (La–O–La 117 to 120°).", "The formation energy is relative to fcc Ca, fcc Pb, double hcp La and O₂ molecules.", "No moments survive from a start with parallel spins.", "The band gap is indirect, from the zone-boundary point k = (0.5, 0, 0.5) to Γ. The least direct gap lies at Γ. Here k is in the reciprocal axes of the conventional cell."]}, "run_times": {"relaxation_and_ground_state": ["The learned potential PET-MAD, first guess at the structure, which DFT may not use (10 atoms): 8 s on 4 vCPUs (AMD EPYC).", "r²SCAN single point, 3 runs (10 atoms): from 7 s (50 k-points) to 24 s (320 k-points) on 4 vCPUs (Intel Xeon), summing to 45 s.", "r²SCAN relaxation (10 atoms, 4×4×4 k-mesh, 6 steps): 16 s on 4 vCPUs (Intel Xeon).", "r²SCAN single point with band energies, 2 runs (10 atoms, 4×4×4 k-mesh): 14 s (bands at 25 k-points) and 21 s (bands at 81 k-points) on 4 vCPUs (Intel Xeon).", "r²SCAN+SOC single point with band energies (10 atoms, 50 k-points, bands at 10 k-points): 11 s on 16 vCPUs (Intel Xeon).", "Together these used 9.9 vCPU-minutes."]}}